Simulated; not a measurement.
{"formula": "Ti9SnO20", "space_group": "C2/m", "property": "vacancy", "of": {"defect": "Sn vacancy", "charge": 0}, "method": {"name": "r²SCAN supercell, relaxed in a fixed cell", "program": "dft", "known_error": "In 25 pure metals the vacancy's energy was 0.3 eV from the measured one on average and up to 1.1 eV off, and five vacancies other than O's in compounds with a gap were 0.2 to 1.1 eV too low; no alloy or metallic compound was checked, and of magnetic compounds only two oxides, whose O vacancies were 0.3 and 0.9 eV too high."}, "notes": ["Those differ slightly, which adds to the error of any difference between the runs, and can by itself fail a check.", "It is in a supercell of 120 atoms that repeats every 10.1 Å.", "In the compound the chemical potential of Sn is at most its element's, and wherever it is lower, the vacancy costs less by as much.", "Only the neutral defect was calculated, though in a crystal with a gap a charged one may cost less.", "The values leave out spin–orbit coupling.", "The remaining notes are on the crystal's structure and ground state.", "The gap in r²SCAN is typically 20 to 30% too narrow, by our tests."], "caution": "Some of these results are doubtful; see the notes after them.", "values": {"formation_energy_with_its_atom_put_in_its_element_eV": 8.94, "the_same_with_no_atom_moved_eV": 12.77, "element_as": "grey Sn (space group Fd-3m)", "change_of_net_moment_muB": 2.0}, "structure": {"cell": {"a": 13.591, "b": 6.521, "c": 7.188, "beta": 94.26}, "sites": [["Ti", "2a", 0, 0, 0], ["Ti", "4i", 0.2007, 0, 0.189], ["Ti", "4i", 0.2067, 0, 0.6928], ["Ti", "4i", 0.4005, 0, 0.4037], ["Ti", "4i", 0.3999, 0, 0.906], ["Sn", "2c", 0, 0, 0.5], ["O", "4g", 0, 0.3058, 0], ["O", "4i", 0.0625, 0, 0.2503], ["O", "4i", 0.139, 0, 0.9441], ["O", "4i", 0.2603, 0, 0.4545], ["O", "4i", 0.3383, 0, 0.1401], ["O", "4i", 0.4611, 0, 0.6543], ["O", "8j", 0.1054, 0.201, 0.6063], ["O", "8j", 0.1989, 0.3051, 0.1995]], "relaxed_in": "r²SCAN", "starting_structure": "a calculated one from the Materials Project"}, "ground_state": {"method": "r²SCAN", "program": "dft", "energy_above_hull_meV_per_atom": 23, "magnetic_order": "none"}, "notes_on_the_results": {"notes": ["Relaxing moves the nearest atoms: 6 O by between 0.86 Å inwards and 0.17 Å outwards. That counts only the distance from the site, and the whole move is up to 1.31 Å. The distances that shorten by 0.4 Å or more, to under 3.6 Å, are 1 O–O from 2.89 to 1.21 Å, 1 O–Ti from 3.71 to 2.98 Å, 2 O–Ti from 4.12 to 3.31 Å, 1 O–O from 2.90 to 2.41 Å, 1 O–O from 3.35 to 2.77 Å, 1 O–O from 4.08 to 3.08 Å and 1 more, which may include new bonds.", "The crystal's gap in r²SCAN is 2.27 eV, and the vacancy leaves 1.0 empty states in it, about 0.8 eV above the valence band, and 1.0 empty states in it, about 1.1 eV above the valence band.", "Many real oxides, nitrides and halides trap a hole on one or two anions beside a cation's vacancy, and a functional without exact exchange tends to spread it. So such a vacancy's empty levels may lie much deeper in the gap, and nothing here shows that it is a shallow acceptor.", "A learned potential (PET-OMat) gave DFT its first guess. It also pushed the atoms around this vacancy to look for other minima, and the lowest that it reached in that way led DFT to a higher form. Eight further starting structures for DFT had a new bond or two between the vacancy's anions, or one anion moved into the empty site. Those gave no clearly lower form. The lowest form with a new pair of O that had no moment was also relaxed with spin started on those atoms. As that spin died, it was relaxed again with its net moment held at first. That gave the lowest form. Such a search can miss a still lower form. Also relaxed: the same site from a starting structure with bonded anions, 0.35 eV higher (its largest move is O's 1.88 Å, its shortest new contact is O–O at 1.41 Å and its highest filled level lies about 0.4 eV above the valence band); the same site from a starting structure with an anion in the empty site, 0.44 eV higher (its largest move is O's 1.55 Å, its shortest new contact is O–O at 1.44 Å and its highest filled level lies about 0.4 eV above the valence band); the same site from a starting structure with bonded anions, 0.48 eV higher (its largest move is O's 1.73 Å and its shortest new contact is O–O at 1.40 Å); the same site from a pushed guess, 0.60 eV higher; the same site from a starting structure with bonded anions, 0.71 eV higher; the same site from its first guess, 1.00 eV higher; the same site from a starting structure with bonded anions, 1.68 eV higher; the same site from a starting structure with bonded anions, 2.33 eV higher. Part of that comparison is only on the relaxation's coarser k-points."]}, "run_times": {"this_property": ["The learned potential PET-OMat, relaxations of a supercell with a vacancy (119 atoms, 1 defect position): 79 s on 16 vCPUs (Intel Xeon).", "r²SCAN relaxation in a fixed cell, 10 runs (119 atoms, 6 k-points): from 55 s (5 steps) to 6.4 min (22 steps) on 16 vCPUs (Intel Xeon), summing to 30 min.", "r²SCAN single point, 22 runs (119 atoms): from 31 s (6 k-points) to 3.7 min (6 k-points, spin-polarised) on 16 vCPUs, summing to 37 min.", "r²SCAN single point, 2 runs (30 atoms): 11 s (24 k-points) and 88 s (48 k-points) on 4 vCPUs.", "r²SCAN relaxation in a fixed cell, 6 runs (6 k-points): from 2.3 min to 5.9 min (both of those: 119 atoms, spin-polarised, 2 steps) on 16 vCPUs (Intel Xeon), summing to 22 min.", "r²SCAN single point, 4 runs: from 5.0 min to 17 min (both of those: 119 atoms, 6 k-points, spin-polarised) on 4 vCPUs (Intel Xeon), summing to 44 min.", "r²SCAN single point (119 atoms, 12 k-points, spin-polarised): 2.7 min on 16 vCPUs (Intel Xeon).", "r²SCAN single point, 2 runs (119 atoms, 6 k-points, spin-polarised): 13 min each on 16 vCPUs (Intel Xeon).", "Together these used 35 vCPU-hours.", "Its runs, timed or not, include those on the perfect crystal, but not any shared ones behind its element's energy."]}}